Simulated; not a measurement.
{"formula": "Pd3ScO6", "space_group": "Cmmm", "property": "magnetic ground state among collinear orders", "method": {"name": "r²SCAN", "program": "dft", "known_error": "On oxides and halides that come out as metals without a U in our tests, it told rightly whether a magnet has a net moment or is an antiferromagnet in 25 of 44, and gave moments to 32 of 38 that have no magnetic order. Its competing phases and elements may have used any of our builds. Put on one zero, their energies agreed within 0.13 meV per atom in nine of ten, but about one magnetic run in fifty ended in another state."}, "notes": ["The moments are spins alone, and a site's is that within a sphere whose radius is about 0.4 of its atom's shortest bond.", "A label such as Pd2 counts that element's sites, in the structure's order.", "Without a U, r²SCAN can turn an insulating oxide or halide with moments into a metal.", "r²SCAN can give a metal moments that are too large, or that the real one lacks, and can choose the wrong order."], "caution": "Some of these results are doubtful; see the notes after them.", "values": {"magnetic_order": "antiferromagnetic", "kind_of_order_is_decided_in_this_method": false, "net_moment_μB_per_formula_unit": 0.0, "site_moments_μB": {"Pd2": [0.22, -0.22], "O2": [0.06, -0.06]}, "list_of_orders": [{"order": "the ground state's order (spins opposed in all of the Pd2–Pd2 pairs at 3.48 Å and all at 4.94 Å)", "energy_meV_per_magnetic_atom": -2.6}, {"order": "spins opposed in all of the Pd2–Pd2 pairs at 3.48 Å and none at 4.94 Å", "energy_meV_per_magnetic_atom": -1.0}, {"order": "parallel spins", "energy_meV_per_magnetic_atom": 0}, {"order": "spins opposed in none of the Pd2–Pd2 pairs at 3.48 Å and all at 4.94 Å", "energy_meV_per_magnetic_atom": 3.3}]}, "structure": {"cell": {"a": 6.932, "b": 9.877, "c": 3.325}, "sites": [["Pd", "2a", 0, 0, 0], ["Pd", "4f", 0.25, 0.25, 0.5], ["Sc", "2b", 0.5, 0, 0], ["O", "4j", 0, 0.3561, 0.5], ["O", "8p", 0.2166, 0.1269, 0]], "relaxed_in": "r²SCAN", "starting_structure": "a calculated one from the Alexandria database"}, "ground_state": {"method": "r²SCAN", "program": "dft", "energy_above_hull_meV_per_atom": 41}, "notes_on_the_results": {"notes": ["By their coarse meshes of k-points, the list's energies can be several meV off.", "The magnetic order is undecided, since the lowest states are too close to rank with confidence. One of them has a net moment of 0.9 μB per formula unit, and the values are for another. Spins are parallel out to 3.33 Å, and opposed in all of the Pd2–Pd2 pairs at 3.47 Å and in all at 4.80 Å. The spins form alternating (110) layers, 2.8 Å apart.", "This is the lowest state found from ten collinear starts. The list's distances and energies, per magnetic atom, are from rougher runs with fewer k-points, on the structure relaxed from parallel spins. With the two compared states relaxed and with the full k-points, this state lies 3.4 meV per magnetic atom below parallel spins. The list leaves out the state without moments, which lies at +4.6. The atoms that count as magnetic here are 2/3 of the Pd."]}}